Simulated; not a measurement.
{"formula": "Na2Np2VS6", "space_group": "C2/m", "property": "band gap", "method": {"name": "HSE06, without phonons or spin–orbit coupling", "program": "dft", "known_error": "We have no test on such magnets, and in our tests on four magnetic dioxides of actinides HSE06 missed the measured gap by 0.3 eV on average."}, "notes": ["The least direct gap is taken within one spin.", "HSE06's band edges were sought on its k-mesh, at points where the ground state's bands lie at or near their edges, and where its own levels pointed to a narrower gap. So a place that symmetry doesn't fix is usually taken from those bands, and is only rough.", "HSE06 can open a false gap in a magnetic chalcogenide, pnictide or intermetallic compound of V, Cr, Fe, Co or Ni that is really a metal, or make a real gap far too wide: in one of our tests three times the measured one.", "Spin–orbit coupling, which is left out, splits a partly filled f shell, and may change this gap markedly.", "Coordinates of k are in the reciprocal axes of the conventional cell.", "The remaining notes are on the crystal's structure and ground state.", "A partly filled 5f shell has several states in r²SCAN, and a calculation can end in one that is up to 0.1 eV per atom above the lowest, with another gap and another ranking of the magnetic orders.", "The ground state's moments on neptunium are the spins alone, without the orbital moments that spin–orbit coupling brings. The real moments on neptunium, and their order, may be quite different, or they may vanish.", "r²SCAN puts the filled 5f levels of neptunium too high and the empty ones too low, so the real gap may be much wider than r²SCAN's.", "r²SCAN can choose the wrong magnetic order, or give one to a crystal that really has none."], "caution": "The crystal's structure or ground state is in some doubt; see the notes after the results.", "structure": {"cell": {"a": 6.717, "b": 11.511, "c": 7.052, "beta": 108.23}, "sites": [["Na", "4g", 0, 0.1668, 0], ["Np", "4h", 0, 0.3344, 0.5], ["V", "2c", 0, 0, 0.5], ["S", "4i", 0.2387, 0, 0.2839], ["S", "8j", 0.2301, 0.1605, 0.7178]], "relaxed_in": "r²SCAN", "starting_structure": "a calculated one from the Alexandria database"}, "values": {"band_gap_eV": 1.44, "gap_type": "indirect", "valence_top_at": "near k = (0, 0.67, 0.5)", "conduction_bottom_at": "Γ", "least_direct_gap_eV": 1.48, "least_direct_gap_at": "zone-boundary point k = (0, 0, 0.5)", "band_gap_with_spin_orbit_eV": null}, "ground_state": {"method": "r²SCAN", "program": "dft", "energy_above_hull_meV_per_atom": 50, "band_gap_eV": 0.4, "band_gap_with_spin_orbit_eV": 0.34, "magnetic_order": "ferromagnetic", "kind_of_order_is_decided_in_this_method": false}, "notes_on_the_results": {"notes": ["Both edges belong to the majority spin.", "HSE06 with spin–orbit coupling isn't set up here for magnets. The change that the coupling makes in r²SCAN would leave a gap of 1.38 eV, but what it does to this partly filled shell there needn't hold in HSE06.", "The remaining notes are on the crystal's structure and ground state.", "The magnetic order is undecided, since the lowest states are too close to rank with confidence."]}, "run_times": {"this_property": ["HSE06 single point with band energies, 2 runs (11 atoms, 30 k-points, bands at 4 k-points, spin-polarised): 2.5 to 5.6 min each on 16 vCPUs.", "PBEsol+U single point, 7 runs (11 atoms, 12 k-points, spin-polarised): 14 s to 2.7 min each on 4 vCPUs (Intel Xeon), summing to 8.4 min.", "PBEsol+U search for the lowest filling of the orbitals (11 atoms, 12 k-points, spin-polarised, light settings): 5.4 min on 4 vCPUs (Intel Xeon).", "Together these used 3.1 vCPU-hours."]}}